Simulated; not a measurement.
{"formula": "VMn2Al3", "space_group": "P4mm", "property": "electric field gradients and quadrupole couplings", "method": {"name": "r²SCAN", "program": "dft", "known_error": "In our tests on 74 crystals, none a known magnet or with a U, 83 quadrupole couplings lay typically 10% from the measured ones, but small ones can be far off, and in four salts with nearly degenerate d orbitals Fe's Mössbauer splittings were mostly 1.6 to 3 times too large."}, "notes": ["The gradients are for atoms at rest. Vzz is the tensor's principal value of largest size. A coupling is the size of eQVzz/h, for the isotope's tabulated quadrupole moment Q (Stone, IAEA, INDC(NDS)-0833, 2021). A site's number counts its element's sites in the structure's order.", "The gradients are those of the magnetic state, whose order, uneven filling of the orbitals or slight distortion can give a site a gradient or an asymmetry that the structure's symmetry forbids. Where it makes a site's atoms differ, the largest is given. An NQR line leaves out the hyperfine field of that order, which would split it.", "The remaining notes are on the crystal's structure and ground state.", "r²SCAN can give a metal moments that are too large, or that the real one lacks, and can choose the wrong order.", "r²SCAN's large moments on Mn made several metals' volumes over 5% too large in our tests."], "caution": "Some of these results are doubtful; see the notes after them.", "structure": {"cell": {"a": 3.121, "c": 8.699}, "sites": [["V", "1a", 0, 0, 0], ["Mn", "1a", 0, 0, 0.3507], ["Mn", "1b", 0.5, 0.5, 0.8542], ["Al", "1a", 0, 0, 0.6884], ["Al", "1b", 0.5, 0.5, 0.178], ["Al", "1b", 0.5, 0.5, 0.5084]], "relaxed_in": "r²SCAN", "starting_structure": "a calculated one from the Open Quantum Materials Database"}, "values": {"sites": {"V": {"Vzz_1e21_V_per_m2": 0.9, "asymmetry": 0.0, "isotope": "51V", "quadrupole_coupling_size_MHz": 1.13, "highest_NQR_line_MHz": 0.241}, "Mn1": {"Vzz_1e21_V_per_m2": -1.46, "asymmetry": 0.0, "isotope": "55Mn", "quadrupole_coupling_size_MHz": 11.7, "highest_NQR_line_MHz": 3.5}, "Mn2": {"Vzz_1e21_V_per_m2": -0.08, "asymmetry": 0.0, "isotope": "55Mn", "quadrupole_coupling_size_MHz": 0.604, "highest_NQR_line_MHz": 0.181}, "Al1": {"Vzz_1e21_V_per_m2": -1.52, "asymmetry": 0.0, "Vzz_axis": "along c (along its bonds to Mn and V)", "isotope": "27Al", "quadrupole_coupling_size_MHz": 5.4, "highest_NQR_line_MHz": 1.62}, "Al2": {"Vzz_1e21_V_per_m2": -0.34, "asymmetry": 0.0, "Vzz_axis": "along c (along its bonds to Al and Mn)", "isotope": "27Al", "quadrupole_coupling_size_MHz": 1.22, "highest_NQR_line_MHz": 0.366}, "Al3": {"Vzz_1e21_V_per_m2": -0.64, "asymmetry": 0.0, "Vzz_axis": "along c (towards a neighbouring Al)", "isotope": "27Al", "quadrupole_coupling_size_MHz": 2.28, "highest_NQR_line_MHz": 0.684}}}, "ground_state": {"method": "r²SCAN", "program": "dft", "energy_above_hull_meV_per_atom": 75, "magnetic_order": "ferrimagnetic"}, "notes_on_the_results": {"notes": ["By Löwdin's projections, Al1's p orbital along the axis of Vzz holds 0.90 electrons, and the two across it 0.76 each on average; Al2's p orbital along the axis of Vzz holds 0.89 electrons, and the two across it 0.85 each on average; Al3's p orbital along the axis of Vzz holds 0.83 electrons, and the two across it 0.77 each on average. These counts move charge from anions to cations, so they compare only between sites with like neighbours, and to about 0.03 electron. In our tests an imbalance of under 0.2 electron followed the gradient poorly.", "At V, Mn1 and Mn2, a coarser mesh of k-points may change the gradient by up to a quarter, or by 0.04 × 10²¹ V/m² where it is small."]}, "run_times": {"this_property": ["r²SCAN single point with electric field gradients, 2 runs (6 atoms, spin-polarised): 28 s (2,250 k-points) and 46 s (4,732 k-points) on 16 vCPUs (AMD EPYC).", "r²SCAN single point (6 atoms, 968 k-points, spin-polarised): 43 s on 4 vCPUs (AMD EPYC).", "Together these used 23 vCPU-minutes."]}}